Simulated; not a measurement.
{"formula": "Ti2VTe6", "space_group": "C2/m", "property": "orbital make-up of the electronic states", "method": {"name": "r²SCAN+rVV10, with Löwdin's projections of the states", "program": "our DFT code", "known_error": "In our tests on 61 crystals, our DFT code and VASP agreed within 0.05 eV on a centre and 1 point on a share nine times in ten, but another choice of orbitals often changes a share by 10 to 60% of itself, and typically moves a centre by 0.1 eV, or by 0.3 for an early metal's d and 0.7 for a metal's p."}, "notes": ["Our DFT code projects the states on free atoms' orbitals, made orthogonal by Löwdin's method, and our own script averages over energy, so counts and shares are approximate.", "A shell's centre is the mean energy of the middle 80% of its filled states, over all its element's atoms, and its marks are the means around their 10% and 90% points. Its count includes its share of the bonds, so a formally empty shell has one too.", "Energies are from the Fermi level, and states are counted down to −17 eV. A shell may have gaps between its marks, so its centre is a mean and needn't be a level. Weight in a distant band can pull a mark far out, and the centre too.", "Densities of states are of both spins, and are converged to about 5%, except beside narrow peaks and in dips. Those at the Fermi level are averaged over about 0.1 eV, so beside a steep edge they take in its tail.", "The rest of the states lies in shells that aren't named, such as most elements' outer s, or in no orbital, as between the atoms. Most metals' empty p shells aren't projected on, so their neighbours' counts and shares take in part of that weight.", "These states are calculated without spin–orbit coupling, which would split Te 5p.", "The remaining notes are on the crystal's structure and ground state.", "r²SCAN+rVV10 can give a metal moments that are too large, or that the real one lacks, and can choose the wrong order."], "structure": {"cell": {"a": 14.69, "b": 3.738, "c": 9.301, "beta": 109}, "sites": [["Ti", "4i", 0.3369, 0, 0.6724], ["V", "2a", 0, 0, 0], ["Te", "4i", 0.023, 0, 0.307], ["Te", "4i", 0.3066, 0, 0.36], ["Te", "4i", 0.3594, 0, 0.9759]], "relaxed_in": "r²SCAN+rVV10", "starting_structure": "a calculated one from the Alexandria database"}, "values": {"filled_shells": {"Ti 3d": {"electrons_per_atom": 2.8, "centre_eV": -2.2, "lower_mark_eV": -5.7, "upper_mark_eV": -0.7}, "V 3d": {"electrons_per_atom": 3.9, "centre_eV": -1.61, "lower_mark_eV": -4.0, "upper_mark_eV": -0.3}, "Te 5s": {"electrons_per_atom": 1.8, "centre_eV": -11.05, "lower_mark_eV": -11.9, "upper_mark_eV": -8.3}, "Te 5p": {"electrons_per_atom": 4.3, "centre_eV": -2.67, "lower_mark_eV": -4.5, "upper_mark_eV": -1.0}}, "states_at_the_fermi_level_per_eV_per_atom": 0.3, "mean_states_per_eV_per_atom_in_ranges_from_the_fermi_level": {"−1.5 to 0 eV": 0.66, "−0.3 to 0 eV": 0.46, "0 to 0.3 eV": 0.29, "0 to 1.5 eV": 0.77}, "shares_at_the_fermi_level_percent": {"Te 5p": 46, "V 3d": 28, "Ti 3d": 23, "Te 5s": 1, "the rest": 2}, "states_at_the_fermi_level_per_eV_per_atom_of_its_element": {"Ti 3d": 0.31, "V 3d": 0.75, "Te 5s": 0.006, "Te 5p": 0.21}}, "ground_state": {"method": "r²SCAN+rVV10", "program": "our DFT code", "energy_above_hull_meV_per_atom": 28, "magnetic_order": "antiferromagnetic"}, "notes_on_the_results": {"notes": ["Within 1.5 eV of the Fermi level the density of states, per eV and atom and averaged over about 0.1 eV, is highest (1.54) at the upper end of that range. Within 1.5 eV of the Fermi level it is lowest (0.29) at +0.05 eV."]}, "run_times": {"this_property": ["Our DFT code, r²SCAN+rVV10 single point with density of states (18 atoms, 10×10×10 k-mesh, 18×18×18 k-mesh for the density of states, spin-polarised): 10 min on 32 vCPUs (AMD EPYC)."]}}